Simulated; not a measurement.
{"formula": "Rb2Au2SnS4", "space_group": "P-1", "property": "electric field gradients and quadrupole couplings", "method": {"name": "r²SCAN+rVV10", "program": "dft", "known_error": "These runs use's own PAW data, which differ from the ground state's."}, "notes": ["The gradients are for atoms at rest. Vzz is the tensor's principal value of largest size. A coupling is the size of eQVzz/h, for the isotope's tabulated quadrupole moment Q (Stone, IAEA, INDC(NDS)-0833, 2021). A site's number counts its element's sites in the structure's order.", "Spin–orbit coupling is left out, which can move the gradients at and beside Au and Sn. In our tests it moved some heavy elements' by next to nothing, and Bi's in Bi₂Se₃ by over half.", "The remaining notes are on the crystal's structure and ground state.", "The gap in r²SCAN+rVV10 is typically 20 to 30% too narrow, by our tests."], "caution": "Some of these results are doubtful; see the notes after them.", "structure": {"cell": {"a": 7.383, "b": 8.446, "c": 9.24, "alpha": 71.98, "beta": 81.65, "gamma": 68.07}, "sites": [["Rb", "2i", 0.0363, 0.2526, 0.0811], ["Rb", "2i", 0.216, 0.1821, 0.5792], ["Au", "2i", 0.2731, 0.6661, 0.5782], ["Au", "2i", 0.4659, 0.2942, 0.1697], ["Sn", "2i", 0.3752, 0.7229, 0.194], ["S", "2i", 0.2118, 0.5084, 0.2554], ["S", "2i", 0.2453, 0.9072, 0.3682], ["S", "2i", 0.2789, 0.4215, 0.7785], ["S", "2i", 0.303, 0.9143, 0.937]], "relaxed_in": "r²SCAN+rVV10", "starting_structure": "a guess, made by putting other elements into another crystal's structure, and relaxing or resizing it with learned potentials"}, "values": {"sites": {"Rb1": {"Vzz_1e21_V_per_m2": 1.39, "asymmetry": 0.94, "isotope": "87Rb", "quadrupole_coupling_size_MHz": 4.49, "highest_NQR_line_MHz": 2.56}, "Rb2": {"Vzz_1e21_V_per_m2": 2.77, "asymmetry": 0.9, "isotope": "87Rb", "quadrupole_coupling_size_MHz": 8.95, "highest_NQR_line_MHz": 5.05}, "Au1": {"Vzz_1e21_V_per_m2": -55.6, "asymmetry": 0.22, "Vzz_axis": "towards a neighbouring S", "isotope": "197Au", "quadrupole_coupling_size_MHz": 736, "highest_NQR_line_MHz": 371}, "Au2": {"Vzz_1e21_V_per_m2": -54.4, "asymmetry": 0.2, "Vzz_axis": "towards a neighbouring S", "isotope": "197Au", "quadrupole_coupling_size_MHz": 719, "highest_NQR_line_MHz": 362}, "Sn": {"Vzz_1e21_V_per_m2": -4.27, "asymmetry": 0.73}, "S1": {"Vzz_1e21_V_per_m2": -13.6, "asymmetry": 0.64, "isotope": "33S", "quadrupole_coupling_size_MHz": 22.8, "highest_NQR_line_MHz": 12.2}, "S2": {"Vzz_1e21_V_per_m2": -12.3, "asymmetry": 0.63, "isotope": "33S", "quadrupole_coupling_size_MHz": 20.7, "highest_NQR_line_MHz": 11.0}, "S3": {"Vzz_1e21_V_per_m2": -13.9, "asymmetry": 0.77, "isotope": "33S", "quadrupole_coupling_size_MHz": 23.3, "highest_NQR_line_MHz": 12.8}, "S4": {"Vzz_1e21_V_per_m2": -14.1, "asymmetry": 0.57, "isotope": "33S", "quadrupole_coupling_size_MHz": 23.6, "highest_NQR_line_MHz": 12.4}}}, "ground_state": {"method": "r²SCAN+rVV10", "program": "dft", "energy_above_hull_meV_per_atom": 0, "magnetic_order": "none"}, "notes_on_the_results": {"notes": ["By Löwdin's projections in the DFT code, Au1's d orbitals hold 9.69 electrons, and dxy + dx²−y² − (dxz + dyz)/2 − dz² is +0.25, with z along the axis of Vzz; Au2's d orbitals hold 9.69 electrons, and dxy + dx²−y² − (dxz + dyz)/2 − dz² is +0.25, with z along the axis of Vzz. These counts move charge from anions to cations, so they compare only between sites with like neighbours, and to about 0.03 electron. A positive imbalance makes Vzz more positive, but uneven p orbitals, which aren't counted, often outweigh it.", "The gradient at Au1 and Au2 is less sure than the known error says. Those of linear gold(I) were 11 to 38% too small, and those of square-planar gold(III) up to 1.9 mm/s off, most of all where the measured one is near zero.", "Where the asymmetry is near 1, Vzz's sign and axis say little."]}, "run_times": {"this_property": ["r²SCAN+rVV10 single point with electric field gradients (18 atoms, 80 k-points): 54 s on 4 vCPUs (Intel Xeon).", "r²SCAN+rVV10 single point (18 atoms, 80 k-points): 27 s on 16 vCPUs (Intel Xeon).", "Together these used 11 vCPU-minutes."]}}